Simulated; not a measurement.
{"formula": "Rb4PtP2", "space_group": "R-3m", "property": "band gap", "method": {"name": "HSE06, without phonons or spin–orbit coupling", "program": "dft", "known_error": "In our one test on a magnet of a 4d or 5d metal HSE06's gap was about 2 eV wider than the measured one, and in 44 magnetic insulators of 3d metals it missed by 0.7 eV on average."}, "notes": ["Whether the gap is direct is judged in the zone of the magnetic cell, which is twice as large as the crystal's primitive cell and folds its bands.", "Spin–orbit coupling, which is left out, may change this gap.", "The remaining notes are on the crystal's structure and ground state.", "The magnetic orders were compared without spin–orbit coupling, which is strong on Pt, and can change which is lowest.", "r²SCAN+rVV10 can choose the wrong magnetic order, or give one to a crystal that really has none."], "caution": "Some of these results are doubtful; see the notes after them.", "values": {"band_gap_eV": 1.02, "gap_type": "indirect", "least_direct_gap_eV": 1.1, "band_gap_with_spin_orbit_eV": null, "sizes_of_the_largest_moments_within_atomic_spheres_μB": {"Pt": 0.52, "P": 0.23}}, "structure": {"cell": {"a": 5.769, "c": 26.845}, "sites": [["Rb", "6c", 0, 0, 0.2111], ["Rb", "6c", 0, 0, 0.3724], ["Pt", "3a", 0, 0, 0], ["P", "6c", 0, 0, 0.0835]], "relaxed_in": "r²SCAN+rVV10", "starting_structure": "a calculated one from the Alexandria database"}, "ground_state": {"method": "r²SCAN+rVV10", "program": "dft", "energy_above_hull_meV_per_atom": 29, "band_gap_eV": 0.5, "band_gap_with_spin_orbit_eV": 0.42, "magnetic_order": "antiferromagnetic"}, "notes_on_the_results": {"notes": ["HSE06 can hold up moments and open a false gap in a compound of a 4d or 5d metal that is really a metal, as many ruthenates and molybdates are.", "HSE06 with spin–orbit coupling isn't set up here for magnets. The change that the coupling makes in r²SCAN+rVV10 would leave a gap of 0.94 eV, but what it does to this partly filled shell there needn't hold in HSE06.", "The remaining notes are on the crystal's structure and ground state.", "A non-collinear magnetic order, of which none was calculated, is likely to be lower.", "In its magnetic order, a distortion strains the crystal by up to 0.2%, which is averaged out in the structure that is given."]}, "run_times": {"this_property": ["HSE06 single point with band energies (14 atoms, 18 k-points, bands at 6 k-points, spin-polarised): 32 s on 16 vCPUs (AMD EPYC)."]}}